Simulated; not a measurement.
{"formula": "Ca2GaGe3", "space_group": "Fmmm", "property": "relaxed structure and formation energy", "method": {"name": "r²SCAN", "program": "dft", "known_error": "On alloys and other crystals with few anions or none in our tests, it missed measured formation enthalpies by 0.05 eV per atom and volumes by 1.5% on average. Its competing phases and elements may have used any of our builds. Put on one zero, their energies agreed within 0.13 meV per atom in nine of ten, but about one magnetic run in fifty ended in another state."}, "notes": ["A learned potential took the relaxation's first steps, and DFT finished it. No distortion of lower symmetry was looked for, except any that an order of spins or orbitals brings, so the crystal may be unstable against one.", "The hull is built from a list of measured and predicted phases of these elements, in the same method. Most of those were relaxed by a learned potential and then loosely by DFT, which in a few left the potential's cell as it was.", "The states at the Fermi level are averaged over about 0.1 eV.", "A label such as Ca1 counts that element's sites, in the structure's order.", "The formation energy is relative to fcc Ca, α-Ga and diamond Ge.", "Our list of phases has no other structure of this formula, so none was compared."], "values": {"formation_energy_eV_per_atom": -0.475, "energy_above_hull_meV_per_atom": 115, "cohesive_energy_eV_per_atom": 3.58, "band_gap_eV": 0.0, "states_at_fermi_level_per_eV_per_atom": 0.35, "unenhanced_sommerfeld_coefficient_mJ_per_K2_per_mol_of_atoms": 0.82, "density_g_per_cm3": 4.45, "volume_Å3_per_atom": 22.89, "magnetic_order": "none", "dimensions_of_bonding": 3, "is_polar": false, "nearest_neighbours_Å": {"Ga–Ge": 2.42, "Ge–Ge": 2.49, "Ca–Ge": 3.19}, "neighbours": {"Ca1": "8 Ge (4 at 3.19 and 4 at 3.40 Å) and 4 Ga at 3.23 Å", "Ca2": "10 Ge (4 at 3.20, 4 at 3.27 and 2 at 3.46 Å) and 2 Ga at 3.43 Å", "Ga": "3 Ge (2 at 2.42 and 1 at 2.49 Å) and 6 Ca (4 at 3.23 and 2 at 3.43 Å)", "Ge1": "2 Ge at 2.49 Å, 1 Ga at 2.49 Å and 6 Ca (4 at 3.19 and 2 at 3.46 Å)", "Ge2": "1 Ga at 2.42 Å, 2 Ge at 2.49 and 2.61 Å and 6 Ca (2 at 3.20, 2 at 3.27 and 2 at 3.40 Å)"}, "lowest_mixture_of_other_formulas": [{"formula": "CaGe2", "space_group": "R-3m", "share_of_atoms": 0.5, "formation_energy_eV_per_atom": -0.56, "structure_is_from": "the Materials Project"}, {"formula": "CaGaGe", "space_group": "P6_3/mmc", "share_of_atoms": 0.5, "formation_energy_eV_per_atom": -0.619, "structure_is_from": "the Materials Project"}], "energy_above_that_mixture_meV_per_atom": 115}, "structure": {"cell": {"a": 8.115, "b": 8.61, "c": 15.727}, "sites": [["Ca", "8f", 0.25, 0.25, 0.25], ["Ca", "8h", 0, 0.2436, 0], ["Ga", "8i", 0, 0, 0.3331], ["Ge", "8i", 0, 0, 0.1747], ["Ge", "16n", 0.2501, 0, 0.083]], "relaxed_in": "r²SCAN", "before_relaxation": {"source": "a calculated one from the Alexandria database", "space_group": "Fmmm", "cell": {"a": 8.185, "b": 8.558, "c": 16.102}, "sites": [["Ca", "8f", 0.25, 0.25, 0.25], ["Ca", "8h", 0, 0.2433, 0], ["Ga", "8i", 0, 0, 0.3329], ["Ge", "8i", 0, 0, 0.1739], ["Ge", "16n", 0.25, 0, 0.0821]]}}, "notes_on_the_results": {"notes": ["No moments survive from a start with parallel spins."]}, "run_times": {"relaxation_and_ground_state": ["The learned potential PET-MAD, first guess at the structure, which DFT may not use (12 atoms): 11 s on 4 vCPUs (AMD EPYC).", "r²SCAN single point, 3 runs (12 atoms): from 17 s (128 k-points, light settings) to 28 s (128 k-points, spin-polarised, light settings) on 4 vCPUs (Intel Xeon), summing to 66 s.", "r²SCAN single point (12 atoms, 360 k-points): 15 s on 16 vCPUs (Intel Xeon).", "r²SCAN relaxation, 2 runs (12 atoms, 5 steps): 16 s (147 k-points) and 19 s (360 k-points) on 16 vCPUs (Intel Xeon).", "r²SCAN single point with band energies (12 atoms, 189 k-points, bands at 160 k-points): 23 s on 16 vCPUs (Intel Xeon).", "Together these used 25 vCPU-minutes."]}}